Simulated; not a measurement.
{"formula": "YSc2Au4Si4", "space_group": "Immm", "property": "orbital make-up of the electronic states", "method": {"name": "r²SCAN, with Löwdin's projections of the states", "program": "our DFT code", "known_error": "In our tests on 61 crystals, our DFT code and VASP agreed within 0.05 eV on a centre and 1 point on a share nine times in ten, but another choice of orbitals often changes a share by 10 to 60% of itself, and typically moves a centre by 0.1 eV, or by 0.3 for an early metal's d and 0.7 for a metal's p."}, "notes": ["Our DFT code projects the states on free atoms' orbitals, made orthogonal by Löwdin's method, and our own script averages over energy, so counts and shares are approximate.", "A shell's centre is the mean energy of the middle 80% of its filled states, over all its element's atoms, and its marks are the means around their 10% and 90% points. Its count includes its share of the bonds, so a formally empty shell has one too.", "Energies are from the Fermi level, and states are counted down to −12 eV, or −17 for Y 4d, Sc 3d and Si 3p. A shell may have gaps between its marks, so its centre is a mean and needn't be a level. Weight in a distant band can pull a mark far out, and the centre too.", "Densities of states are of both spins, and are converged to about 5%, except beside narrow peaks and in dips. Those at the Fermi level are averaged over about 0.1 eV, so beside a steep edge they take in its tail.", "The rest of the states lies in shells that aren't named, such as most elements' outer s, or in no orbital, as between the atoms. Most metals' empty p shells aren't projected on, so their neighbours' counts and shares take in part of that weight.", "The d shells of Y and Sc are wide enough to take in part of the neighbours' states, so their weight in the filled states and at the Fermi level can be too high.", "These states are calculated without spin–orbit coupling, which would split Au 5d."], "structure": {"cell": {"a": 4.109, "b": 6.907, "c": 13.818}, "sites": [["Y", "2a", 0, 0, 0], ["Sc", "4j", 0.5, 0, 0.3787], ["Au", "8l", 0, 0.2964, 0.3341], ["Si", "4h", 0, 0.172, 0.5], ["Si", "4i", 0, 0, 0.221]], "relaxed_in": "r²SCAN", "starting_structure": "a calculated one from the Open Quantum Materials Database"}, "values": {"filled_shells": {"Y 4d": {"electrons_per_atom": 2.3, "centre_eV": -2.79, "lower_mark_eV": -7.9, "upper_mark_eV": -0.4}, "Sc 3d": {"electrons_per_atom": 1.9, "centre_eV": -2.55, "lower_mark_eV": -7.4, "upper_mark_eV": -0.4}, "Au 5d": {"electrons_per_atom": 9.6, "centre_eV": -5.97, "lower_mark_eV": -7.4, "upper_mark_eV": -4.0}, "Si 3p": {"electrons_per_atom": 3.3, "centre_eV": -3.95, "lower_mark_eV": -7.6, "upper_mark_eV": -1.0}}, "states_at_the_fermi_level_per_eV_per_atom": 0.21, "mean_states_per_eV_per_atom_in_ranges_from_the_fermi_level": {"−1.5 to 0 eV": 0.37, "−0.3 to 0 eV": 0.24, "0 to 0.3 eV": 0.21, "0 to 1.5 eV": 0.45}, "shares_at_the_fermi_level_percent": {"Sc 3d": 32, "Y 4d": 23, "Si 3p": 23, "Au 5d": 12, "the rest": 11}, "states_at_the_fermi_level_per_eV_per_atom_of_its_element": {"Y 4d": 0.53, "Sc 3d": 0.37, "Au 5d": 0.067, "Si 3p": 0.13}}, "ground_state": {"method": "r²SCAN", "program": "our DFT code", "energy_above_hull_meV_per_atom": 18, "magnetic_order": "none"}, "notes_on_the_results": {"notes": ["Within 1.5 eV of the Fermi level the density of states, per eV and atom and averaged over about 0.1 eV, is highest (0.77) at +0.95 eV. Within 1.5 eV of the Fermi level it is lowest (0.19) at +0.30 eV."]}, "run_times": {"this_property": ["Our DFT code, r²SCAN single point with density of states (11 atoms, 9×9×9 k-mesh, 17×17×17 k-mesh for the density of states): 55 s on 16 vCPUs (AMD EPYC)."]}}